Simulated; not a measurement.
{"reaction": "Ni(dmamp)2 + HF → NiF(dmamp) + Hdmamp", "what": "Exchange of dmamp in bis(1-dimethylamino-2-methyl-2-propoxo)nickel with HF, in the gas", "ligands": {"dmamp": "1-dimethylamino-2-methyl-2-propoxo"}, "about": "Each species is calculated as one uncharged molecule in vacuum, in its lowest form found, whatever its form in a real solid, liquid or vapour. Molecules are chosen to fill series, and some have never been made.", "series": ["Exchange of dmamp in M(dmamp)2 with HF, in the gas", "Exchange of X in NiX2 with HF, in the gas", "Exchange of dmamp in Ni(dmamp)2 with a co-reactant, in the gas"], "method": {"program": "The DFT code, in Gaussian basis sets, with all electrons and scalar relativity (X2C).", "structures": "Shapes, conformers and spins were searched with the learned potential OrbMol-v2. The lowest few of each spin were then relaxed in PBE0-D3(BJ), which also gave the harmonic vibrations. That used x2c-TZVPPall on C and H, and the energies' basis on other atoms.", "energies": "Single points on those structures, each with a search for lower electronic states, in x2c-TZVPPall (quadruple zeta from K on) with added diffuse functions, and with no counterpoise correction. Open shells are unrestricted, and so is a singlet where that lowers it. Each species has the spin that is lowest in ωB97M-V, which is the main method. ωB97M(2) is a double hybrid. Its second-order term can fail badly for a partly filled d shell, above all in the first row.", "thermal_terms": "An ideal gas at 1 bar, of rigid rotors with PBE0-D3(BJ)'s unscaled harmonic vibrations. The entropy of modes under about 100 cm⁻¹ is damped by Grimme's formula. Only one conformer counts, so entropies and free energies of floppy molecules are rough. All the methods share these terms, and the spin–orbit shift.", "charges_and_bond_orders": "Intrinsic charges and spin populations come from the DFT code's own form of intrinsic atomic orbitals, and bond orders are Wiberg–Mayer indices in similar orbitals.", "spin_orbit_coupling": "Only degenerate radicals' first-order lowering is counted, from their PBE0 orbitals, or for a free atom from the DFT code's built-in PBE atom."}, "check_against_measurements": "This reaction counts as unchecked, as the check had too few cases like it. On 30 measured exchange enthalpies (nearly all the mean, per ligand, of replacing all of a centre's halides, methyls or hydrides with HF or water), ωB97M-V is off by a mean of 5 kJ/mol (11%), and passes the marks that were set beforehand.", "check_of_the_search": "Of 139 random reactions that were searched again, with 2.5 times the effort and other random starts, 0 of 263 species and 2 of 32 saddles came out over 4 kJ/mol lower. The largest fall in a barrier was 41 kJ/mol (13%). The reaction enthalpies moved by a mean of 0.1 kJ/mol (0.04%). That leaves out 1 whose repeat hadn't ended.", "doubts": ["Some of these results are doubtful; see the notes after them."], "products_less_reactants": {"enthalpy_at_298_K_kJ_per_mol": {"ωB97M-V": 52.9, "PBE0-D3(BJ)": 39.5, "r²SCAN-D4": 59.1, "ωB97M(2)": 114.4}, "agreement": "The 4 values agree on its sign. They span 75 kJ/mol, or 141% of ωB97M-V's.", "its_parts_kJ_per_mol": {"ωB97M-V electronic energy": 52.2, "spin–orbit shift": 0.0, "PBE0-D3(BJ) zero-point energy": 1.8, "heating to 298 K": -1.0}, "PBE0-D3(BJ)_entropy_at_298_K_J_per_mol_K": 106, "ωB97M-V_Gibbs_energy_at_1_bar_kJ_per_mol": {"298 K": 21, "500 K": 1, "700 K": -19}, "D3(BJ)_dispersion's_part_of_PBE0's_value_kJ_per_mol": 24.3}, "barrier": {"path": "One step, in the reactant's spin, in which one molecule of the co-reactant binds to the centre, and passes a hydrogen to the leaving ligand's donor atom. No other mechanism was searched, and one may be faster. No saddle in the product's spin was searched, nor the crossing to it, so the real rate may be higher or lower by powers of ten. Any complex of the two reactants isn't calculated here. Where a Lewis acid meets a base such as NH3 or H2O, the barrier from their complex can be higher by 100 kJ/mol or more.", "search": "It's the lowest found in 24 tries with the learned potential OrbMol-v2, refined in PBE0-D3(BJ). Only the potential's own saddle, which lies close by, was followed downhill to both sides.", "check_against_measurements": "This kind of step is unchecked, as the check had no such case. A check on 9 measured activation energies (of β-hydride elimination from alkyls of B, Al and Ga, and of the decay of SiH4, Si2H6 and GeH4) missed its marks, as only 5 gave a saddle in PBE0. With ωB97M-V added for such saddles, 9 of the same cases give one, and ωB97M-V is off by a mean of 10 kJ/mol (6.3%), and most on Si2H6, whose saddle lies under its products. Its changes between like molecules are 83% off, and too few are clear for a verdict.", "notes": ["The saddle lies below the separate reactants, which first bind to each other.", "The saddle is a singlet, and leads to products of that spin or to their complex. Reaching the triplet product needs a change of spin, and a saddle in that spin may lie lower.", "In enthalpy the saddle lies below the separate products, so parting those takes more than this barrier."], "from_the_separate_reactants_to_the_saddle_without_tunnelling": {"enthalpy_at_298_K_kJ_per_mol": {"ωB97M-V": -32.1, "PBE0-D3(BJ)": -35.4, "r²SCAN-D4": -27.1, "ωB97M(2)": 11.4}, "agreement": "The 4 values disagree on its sign. They span 47 kJ/mol, or 145% of ωB97M-V's.", "its_parts_kJ_per_mol": {"ωB97M-V electronic energy": -36.2, "spin–orbit shift": 0.0, "PBE0-D3(BJ) zero-point energy": 8.7, "heating to 298 K": -4.7}, "PBE0-D3(BJ)_entropy_at_298_K_J_per_mol_K": -140, "ωB97M-V_Gibbs_energy_at_1_bar_kJ_per_mol": {"298 K": 10, "500 K": 39, "700 K": 68}, "D3(BJ)_dispersion's_part_of_PBE0's_value_kJ_per_mol": -6.6}, "saddle_in_PBE0-D3(BJ)": {"imaginary_wavenumber_cm⁻¹": 93, "breaking": [{"bond": "F–H", "length_Å": 1.445, "order": 0.19}, {"bond": "Ni–O", "length_Å": 2.163, "order": 0.17}], "forming": [{"bond": "O–H", "length_Å": 1.023, "order": 0.64}, {"bond": "Ni–F", "length_Å": 2.093, "order": 0.16}], "moving_hydrogen's_intrinsic_charge_e": 0.38, "centre's_intrinsic_charge_e": 1.14, "atoms_Å": "Ni 0.000 0.000 0.000; O 1.699 0.618 -0.362; C 1.858 1.321 -1.552; C 2.212 2.776 -1.239; C 3.000 0.716 -2.370; C 0.518 1.323 -2.325; N -0.335 0.180 -1.960; C 0.098 -1.066 -2.594; C -1.726 0.451 -2.324; H 1.447 3.208 -0.591; H 3.169 2.816 -0.718; H 2.286 3.384 -2.146; H 3.912 0.739 -1.771; H 2.807 -0.322 -2.639; H 3.179 1.281 -3.289; H -0.044 2.214 -2.040; H 0.663 1.354 -3.413; H 0.087 -0.970 -3.687; H 1.103 -1.318 -2.265; H -0.578 -1.866 -2.294; H -2.339 -0.408 -2.054; H -2.083 1.312 -1.766; H -1.813 0.629 -3.403; O -1.563 -1.461 0.323; C -1.292 -2.131 1.547; C -0.421 -3.324 1.194; C -2.598 -2.605 2.169; C -0.644 -1.133 2.518; N 0.452 -0.340 1.936; C 0.503 0.986 2.567; C 1.759 -0.981 2.105; H -1.004 -4.034 0.605; H -0.060 -3.833 2.089; H 0.432 -3.021 0.588; H -2.419 -3.129 3.111; H -3.104 -3.288 1.486; H -3.259 -1.759 2.364; H -1.422 -0.424 2.805; H -0.303 -1.645 3.426; H 1.319 1.548 2.115; H 0.677 0.893 3.646; H -0.437 1.501 2.378; H 2.021 -1.028 3.169; H 1.746 -1.990 1.705; H 2.498 -0.399 1.559; F -1.802 0.881 0.597; H -1.988 -0.549 0.513"}}, "rates": {"method": "Transition-state theory for this one path, with no tunnelling or recrossing, for a free precursor molecule in 100 Pa of the co-reactant. It's capped where the step or its reverse would outrun the collisions of hard spheres 5 Å across. Where the two bind by over about 90 kJ/mol, most of the precursor can be held as their complex, and reacts more slowly than this. No saddle in the product's spin was searched, nor the crossing to it, so the real rate may be higher or lower by powers of ten. It's the forward rate alone, in the high-pressure limit, so a small molecule at a reactor's pressure can be far slower, and a surface far faster. The rates aren't checked against measurements, and an error of 10 kJ/mol changes one 8-fold at 300 °C. The methods share their entropies, whose error can be tenfold too, and isn't in the spread.", "200 °C": {"log10_of_the_rate_per_s": {"ωB97M-V": 6.1, "PBE0-D3(BJ)": 6.5, "r²SCAN-D4": 5.6, "ωB97M(2)": -0.5}, "spread_across_methods_in_powers_of_ten": 7.0, "in_ωB97M-V": {"set_by": "the saddle", "ΔH_kJ_per_mol": -34, "log10_of_the_prefactor_of_exp(−ΔH/RT)_per_s": 2.4}}, "300 °C": {"log10_of_the_rate_per_s": {"ωB97M-V": 5.6, "PBE0-D3(BJ)": 5.9, "r²SCAN-D4": 5.1, "ωB97M(2)": 1.6}, "spread_across_methods_in_powers_of_ten": 4.3, "in_ωB97M-V": {"set_by": "the saddle", "ΔH_kJ_per_mol": -34, "log10_of_the_prefactor_of_exp(−ΔH/RT)_per_s": 2.4}}, "400 °C": {"log10_of_the_rate_per_s": {"ωB97M-V": 5.1, "PBE0-D3(BJ)": 5.4, "r²SCAN-D4": 4.8, "ωB97M(2)": 1.8}, "spread_across_methods_in_powers_of_ten": 3.6, "in_ωB97M-V": {"set_by": "the saddle", "ΔH_kJ_per_mol": -35, "log10_of_the_prefactor_of_exp(−ΔH/RT)_per_s": 2.5}}}, "species": [{"species": "Ni(dmamp)2", "name": "bis(1-dimethylamino-2-methyl-2-propoxo)nickel", "formula": "C12H28N2NiO2", "spin": "singlet", "spins_tried": ["singlet", "triplet"], "electronic_energies_of_other_low_spins_over_this_one_kJ_per_mol": {"triplet": {"ωB97M-V": 19.2, "PBE0-D3(BJ)": 8.6, "r²SCAN-D4": 24.3, "ωB97M(2)": 71.0}}, "starts_relaxed": {"by the learned potential": 66, "by DFT, until clearly higher": 4}, "in_PBE0-D3(BJ)": {"bonds_to_the_centre": [{"ligand": "dmamp", "count": 2, "binds": "by 2 of its 2 possible donor atoms", "distances_Å": {"Ni–O": 1.832, "Ni–N": 1.949}, "sum_of_those_bonds'_orders": 0.81, "ligand's_intrinsic_charge_e": -0.47}], "angles_degrees": {"N–Ni–N": [179], "N–Ni–O": [88, 92], "O–Ni–O": [178]}, "centre's_charge_e": {"intrinsic": 0.95, "Bader": 1.0}, "dipole_moment_D": 0.21, "highest_filled_level_eV": -5.3, "orbital_gap_eV": 5.03, "zero_point_energy_kJ_per_mol": 1057.6, "entropy_at_298_K_J_per_mol_K": 588, "strongest_harmonic_infrared_bands_[cm⁻¹,km/mol]": [[690, 108], [1238, 150], [3017, 191], [3032, 172], [3121, 184]], "atoms_Å": "Ni 0.000 0.000 0.000; O 1.296 1.284 -0.172; C 1.716 1.441 -1.487; C 2.318 2.831 -1.665; C 2.778 0.395 -1.840; C 0.465 1.338 -2.367; N -0.419 0.250 -1.887; C -0.217 -0.998 -2.632; C -1.831 0.629 -2.009; H 1.589 3.592 -1.383; H 3.186 2.934 -1.012; H 2.639 3.011 -2.695; H 3.672 0.585 -1.242; H 2.433 -0.609 -1.590; H 3.059 0.421 -2.896; H -0.087 2.271 -2.248; H 0.682 1.207 -3.434; H -0.519 -0.865 -3.678; H 0.829 -1.289 -2.605; H -0.817 -1.775 -2.165; H -2.440 -0.169 -1.588; H -2.010 1.544 -1.448; H -2.095 0.794 -3.061; O -1.333 -1.242 0.185; C -1.133 -2.077 1.278; C -0.186 -3.224 0.910; C -2.469 -2.667 1.718; C -0.592 -1.200 2.413; N 0.406 -0.236 1.892; C 0.282 1.062 2.565; C 1.783 -0.711 2.071; H -0.673 -3.858 0.166; H 0.077 -3.845 1.771; H 0.729 -2.842 0.456; H -2.364 -3.311 2.595; H -2.887 -3.260 0.904; H -3.172 -1.865 1.950; H -1.431 -0.616 2.793; H -0.169 -1.768 3.249; H 0.986 1.755 2.109; H 0.488 0.960 3.637; H -0.728 1.445 2.430; H 2.023 -0.777 3.139; H 1.904 -1.694 1.625; H 2.452 -0.009 1.578"}}, {"species": "HF", "name": "hydrogen fluoride", "formula": "HF", "smiles": "F", "spin": "singlet"}, {"species": "NiF(dmamp)", "name": "(1-dimethylamino-2-methyl-2-propoxo)fluoronickel", "formula": "C6H14FNNiO", "spin": "triplet", "⟨S²⟩_in_ωB97M-V": 2.007, "spins_tried": ["singlet", "triplet"], "electronic_energies_of_other_low_spins_over_this_one_kJ_per_mol": {"broken-symmetry singlet (a mixture of spins, with ⟨S²⟩ = 0.75 in ωB97M-V)": {"ωB97M-V": 39.9, "PBE0-D3(BJ)": 38.6, "r²SCAN-D4": 39.1, "ωB97M(2)": 23.9}}, "starts_relaxed": {"by the learned potential": 50, "by DFT, until clearly higher": 2}, "in_PBE0-D3(BJ)": {"bonds_to_the_centre": [{"ligand": "F", "count": 1, "distances_Å": {"Ni–F": 1.766}, "bond_order": 0.42, "relaxed_force_constant_N_per_m": 333, "ligand's_intrinsic_charge_e": -0.75}, {"ligand": "dmamp", "count": 1, "binds": "by 2 of its 2 possible donor atoms", "distances_Å": {"Ni–O": 1.776, "Ni–N": 2.054}, "sum_of_those_bonds'_orders": 0.89, "ligand's_intrinsic_charge_e": -0.48}], "angles_degrees": {"F–Ni–N": [103], "F–Ni–O": [167], "N–Ni–O": [89]}, "centre's_charge_e": {"intrinsic": 1.23, "Bader": 1.2}, "centre's_intrinsic_spin_population": 1.65, "dipole_moment_D": 4.87, "highest_filled_level_eV": -6.91, "orbital_gap_eV": 5.15, "zero_point_energy_kJ_per_mol": 532.2, "entropy_at_298_K_J_per_mol_K": 465, "strongest_harmonic_infrared_bands_[cm⁻¹,km/mol]": [[713, 139], [1234, 56], [3017, 69], [3048, 48], [3133, 53]], "atoms_Å": "Ni 0.000 0.000 0.000; F 0.680 1.133 1.172; O -0.907 -0.833 -1.279; C -0.345 -2.017 -1.772; C -1.462 -3.016 -2.052; C 0.390 -1.717 -3.077; C 0.570 -2.628 -0.687; N 1.283 -1.602 0.096; C 2.583 -1.244 -0.471; C 1.467 -2.013 1.488; H -2.125 -2.617 -2.819; H -2.048 -3.186 -1.147; H -1.066 -3.974 -2.400; H -0.332 -1.379 -3.821; H 1.119 -0.917 -2.952; H 0.900 -2.601 -3.468; H 1.278 -3.354 -1.104; H -0.074 -3.160 0.014; H 2.474 -0.927 -1.504; H 3.007 -0.421 0.104; H 3.267 -2.100 -0.437; H 2.116 -2.895 1.556; H 1.913 -1.189 2.044; H 0.502 -2.249 1.933"}}, {"species": "Hdmamp", "name": "1-dimethylamino-2-methyl-2-propanol", "formula": "C6H15NO", "smiles": "CN(C)CC(C)(C)O", "spin": "singlet"}], "notes_on_the_results": {"doubts": ["The reaction energy by ωB97M(2) lies 55 kJ/mol outside the range of ωB97M-V, PBE0-D3(BJ) and r²SCAN-D4. Either side may be wrong, as where one determinant describes a species badly.", "The barrier by ωB97M(2) lies 39 kJ/mol outside the range of ωB97M-V, PBE0-D3(BJ) and r²SCAN-D4. Either side may be wrong, as where one determinant describes a species badly.", "In ωB97M-V the triplet of Ni(dmamp)2 is only 19 kJ/mol higher, which is too little to be sure of its spin.", "In ωB97M-V, the saddle is a mixture of spins (⟨S²⟩ is 0.75, against 0.00 for a pure singlet), and its energy isn't corrected for that.", "The DFT code warned of Ni(dmamp)2 in r²SCAN-D4 (unstable start), so that method's value is less sure."]}, "run_times": ["search over shapes, conformers and spins, with the learned potential OrbMol-v2, 4 runs (2 to 45 atoms): 10 to 785 s each on 4 vCPUs (AMD EPYC).", "PBE0-D3(BJ) relaxations and vibrations, in the DFT code (45 atoms): 7,834 s on 16 vCPUs (AMD EPYC).", "single points in four functionals, with PBE0's charges and bond orders, in the DFT code, 3 runs (45 to 47 atoms): 642 to 1,318 s each on 16 vCPUs (AMD EPYC).", "PBE0-D3(BJ) relaxations and vibrations, in the DFT code (2 atoms): 4 s on 4 vCPUs (AMD EPYC).", "single points in four functionals, with PBE0's charges and bond orders, in the DFT code (2 atoms): 9 s on 4 vCPUs (AMD EPYC).", "PBE0-D3(BJ) relaxations and vibrations, in the DFT code, 2 runs (23 to 24 atoms): 56 to 1,470 s each on 8 vCPUs (AMD EPYC).", "single points in four functionals, with PBE0's charges and bond orders, in the DFT code, 3 runs (23 to 24 atoms): 85 to 899 s each on 8 vCPUs (AMD EPYC).", "search for the saddle point, with the learned potential OrbMol-v2 (47 atoms): 1,433 s on 4 vCPUs (Intel Xeon).", "PBE0-D3(BJ) saddle search and vibrations, in the DFT code (47 atoms): 6,668 s on 16 vCPUs (AMD EPYC)."]}